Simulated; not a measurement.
{"formula": "Na2Ti6O13", "space_group": "C2/m", "property": "an insulator's quasiparticle gap, with spin–orbit coupling", "method": {"name": "G₀W₀ with spin–orbit coupling, starting from the crystal as relaxed in r²SCAN", "program": "dft", "run_in": "G₀W₀ from r²SCAN", "as_run": ["G₀W₀ from r²SCAN, by the DFT code, on the structure that r²SCAN relaxed in the DFT code, with the screening's full dependence on frequency and without phonons."], "in_general": "One step of many-body perturbation theory corrects the band edges, usually r²SCAN's. With elements beyond Ni, each then moves as spin–orbit coupling moves it in r²SCAN. Excitons and phonons are left out. On 23 heavy-atom crystals it missed measured gaps by 0.2 eV on average and 0.9 at worst, mostly too wide. Beyond those, CsF's was 0.8 too narrow. Those tests extrapolated the basis, where this calculation takes the DFT code's correction for it, and their errors needn't hold where compact d or f levels form a band edge. The DFT code calculates the quasiparticle levels, and r²SCAN's with and without the coupling. Our own scripts extrapolate the first in k-points, apply the DFT code's correction for the incomplete basis, interpolate them onto the crystal's denser bands, and add the coupling's effect.", "caveats": ["No parameter was fitted to measurement, but r²SCAN is G₀W₀'s usual start here because it came nearest to measured gaps in tests, which may have included this crystal."]}, "notes": ["G₀W₀ from r²SCAN, by the DFT code, on the structure that r²SCAN relaxed in the DFT code, with the screening's full dependence on frequency and without phonons."], "caution": "Some of these results are doubtful; see the notes after them.", "structure": {"cell": {"a": 15.103, "b": 3.727, "c": 9.204, "beta": 98.97}, "sites": [["Na", "4i", 0.4618, 0, 0.2667], ["Ti", "4i", 0.1148, 0, 0.0956], ["Ti", "4i", 0.1655, 0, 0.4356], ["Ti", "4i", 0.227, 0, 0.7696], ["O", "2a", 0, 0, 0], ["O", "4i", 0.0699, 0, 0.2917], ["O", "4i", 0.1262, 0, 0.6141], ["O", "4i", 0.1625, 0, 0.9127], ["O", "4i", 0.2407, 0, 0.2464], ["O", "4i", 0.2974, 0, 0.571], ["O", "4i", 0.3557, 0, 0.8819]], "relaxed_in": "r²SCAN", "starting_structure": "a measured one from the Crystallography Open Database"}, "values": {"band_gap_by_G₀W₀_in_eV": 4.72, "least_direct_gap_by_G₀W₀_in_eV": 4.72, "excess_of_the_least_direct_gap_over_the_band_gap_by_G₀W₀_in_eV": 0}, "notes_on_the_results": {"notes": ["Band gap by G₀W₀: 4.72 eV, direct, at a point near k = (1, 0.33, 0). Other k-points, in another valley or along a flat band, lie so near an edge in energy that whether the gap is direct is too close to tell. Taken at face value, the valence band is about as high at a point near k = (0.47, 0.39, −0.2) as at a point near k = (1, 0.33, 0), and the conduction band is 0.02 eV higher at a point near k = (1.1, 0.33, −0.4) than at a point near k = (1, 0.33, 0). Here k is in the reciprocal axes of the conventional cell. No atom is heavy enough for spin–orbit coupling to matter, so it wasn't calculated.", "In r²SCAN, G₀W₀'s two edge states lie 3.47 eV apart. With bare exact exchange in place of r²SCAN's exchange and correlation they would lie 15.7 eV apart, so screening takes back 11.0 eV. The quasiparticles' weights Z are 0.73 at the top and 0.73 at the bottom.", "Convergence: 24 k-points, with the screening and the empty bands cut off at 100 eV, give an unconverged 4.87 eV between the final edge states. Extrapolating the mesh, from 12 and 24 points, changes that by −0.01 eV. The DFT code's own correction for the incomplete basis, taken from two further runs on that finer mesh, one without it and one with it and with the program's own choice of bands and screening cutoff, changes those states' separation by −0.14 eV. The numerical error is about ±0.25 eV, mostly from the basis. That error's share from the basis isn't measured for this crystal, but is taken as 40% of the correction, and at least 0.25 eV.", "The compact d levels of Ti converge very slowly with the basis in GW, so where they form a band edge, the gap rests on the DFT code's correction for that basis, and may be off by a few tenths of an eV. But its accuracy isn't established for Ti, where the error may be larger."], "on_the_method": {"caveats": ["The compact d levels of Ti converge very slowly with the basis in GW, so where they form a band edge, the gap rests on the DFT code's correction for that basis, and may be off by a few tenths of an eV. But its accuracy isn't established for Ti, where the error may be larger.", "The numerical error is about ±0.25 eV, mostly from the basis. That error's share from the basis isn't measured for this crystal, but is taken as 40% of the correction, and at least 0.25 eV."], "uncertainty_of_the_calculation": {"band gap": "0.25 eV"}}}, "run_times": {"this_calculation": ["G₀W₀@r²SCAN quasiparticle energies with their ground state (21 atoms, 12 k-points, 665 bands, 100 eV screening cutoff): 40 s on 4 vCPUs (AMD EPYC).", "G₀W₀@r²SCAN quasiparticle energies with their ground state (21 atoms, 24 k-points, 665 bands, 100 eV screening cutoff): 45 s on 16 vCPUs (Intel Xeon).", "G₀W₀@r²SCAN quasiparticle energies without the basis correction, with their ground state (21 atoms, 24 k-points, 665 bands, 100 eV screening cutoff): 37 s on 16 vCPUs (Intel Xeon).", "G₀W₀@r²SCAN quasiparticle energies with the basis correction, with their ground state (21 atoms, 24 k-points, 478 bands, 100 eV screening cutoff): 34 s on 16 vCPUs (Intel Xeon).", "r²SCAN single point with band energies (21 atoms, 48 k-points, bands at 5 k-points): 17 s on 4 vCPUs (Intel Xeon Platinum 8175M).", "Together these used 35 vCPU-minutes."]}}